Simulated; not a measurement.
{"formula": "LaHfTaIr2", "space_group": "I-4m2", "property": "electric field gradients and quadrupole couplings", "method": {"name": "r²SCAN", "program": "dft", "known_error": "These runs use's own PAW data, which differ from the ground state's."}, "notes": ["The gradients are for atoms at rest. Vzz is the tensor's principal value of largest size. A coupling is the size of eQVzz/h, for the isotope's tabulated quadrupole moment Q (Stone, IAEA, INDC(NDS)-0833, 2021).", "Spin–orbit coupling is left out, which can move the gradients at and beside Hf, Ta and Ir. In our tests it moved some heavy elements' by next to nothing, and Bi's in Bi₂Se₃ by over half."], "caution": "Some of these results are doubtful; see the notes after them.", "structure": {"cell": {"a": 4.496, "c": 10.759}, "sites": [["La", "2a", 0, 0, 0], ["Hf", "2c", 0, 0.5, 0.25], ["Ta", "2d", 0, 0.5, 0.75], ["Ir", "4e", 0, 0, 0.3758]], "relaxed_in": "r²SCAN", "starting_structure": "a calculated one from the Alexandria database"}, "values": {"sites": {"La": {"Vzz_1e21_V_per_m2": 6.96, "asymmetry": 0.0, "isotope": "139La", "quadrupole_coupling_size_MHz": 34.7, "highest_NQR_line_MHz": 7.43}, "Hf": {"Vzz_1e21_V_per_m2": 27.8, "asymmetry": 0.0, "isotope": "177Hf", "quadrupole_coupling_size_MHz": 2269, "highest_NQR_line_MHz": 486}, "Ta": {"Vzz_1e21_V_per_m2": 19.0, "asymmetry": 0.0, "isotope": "181Ta", "quadrupole_coupling_size_MHz": 1457, "highest_NQR_line_MHz": 312}, "Ir": {"Vzz_1e21_V_per_m2": -21.7, "asymmetry": 0.37, "Vzz_axis": "along c (towards a neighbouring Ir)", "isotope": "191Ir", "quadrupole_coupling_size_MHz": 428, "highest_NQR_line_MHz": 219}}}, "ground_state": {"method": "r²SCAN", "program": "dft", "energy_above_hull_meV_per_atom": 9, "magnetic_order": "none"}, "notes_on_the_results": {"notes": ["By Löwdin's projections in the DFT code, Ir's d orbitals hold 7.93 electrons, and dxy + dx²−y² − (dxz + dyz)/2 − dz² is −0.01, with z along the axis of Vzz. These counts move charge from anions to cations, so they compare only between sites with like neighbours, and to about 0.03 electron. A positive imbalance makes Vzz more positive, but uneven p orbitals, which aren't counted, often outweigh it.", "The gradient at Ir is less sure than the known error says.", "At La, Hf and Ta, a coarser mesh of k-points may change the gradient by up to a quarter, or by 0.04 × 10²¹ V/m² where it is small."]}, "run_times": {"this_property": ["r²SCAN single point with electric field gradients (5 atoms, 3,888 k-points): 2.9 min on 4 vCPUs (Intel Xeon).", "r²SCAN single point with electric field gradients on a coarser k-mesh as a check (5 atoms, 1,600 k-points): 64 s on 4 vCPUs (Intel Xeon).", "r²SCAN single point (5 atoms, 864 k-points): 28 s on 4 vCPUs (AMD EPYC).", "Together these used 18 vCPU-minutes."]}}